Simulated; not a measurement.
{"reaction": "Ga(iPr-amd)3 + H2O → Ga(OH)(iPr-amd)2 + HiPr-amd", "what": "Exchange of iPr-amd in tris(N,N'-diisopropylacetamidinato)gallium with H2O, in the gas", "ligands": {"iPr-amd": "N,N'-diisopropylacetamidinato", "OH": "hydroxo"}, "about": "Each species is calculated as one uncharged molecule in vacuum, in its lowest form found, whatever its form in a real solid, liquid or vapour. Molecules are chosen to fill series, and some have never been made.", "series": ["Exchange of iPr-amd in M(iPr-amd)3 with H2O, in the gas", "Exchange of X in GaX3 with H2O, in the gas"], "method": {"program": "The DFT code, in Gaussian basis sets, with all electrons and scalar relativity (X2C).", "structures": "Shapes, conformers and spins were searched with the learned potential OrbMol-v2. The lowest few of each spin were then relaxed in PBE0-D3(BJ), which also gave the harmonic vibrations. That used x2c-TZVPPall on C and H, and the energies' basis on other atoms.", "energies": "Single points on those structures, each with a search for lower electronic states, in x2c-TZVPPall (quadruple zeta from K on) with added diffuse functions, and with no counterpoise correction. Open shells are unrestricted, and so is a singlet where that lowers it. Each species has the spin that is lowest in ωB97M-V, which is the main method. ωB97M(2) is a double hybrid.", "thermal_terms": "An ideal gas at 1 bar, of rigid rotors with PBE0-D3(BJ)'s unscaled harmonic vibrations. The entropy of modes under about 100 cm⁻¹ is damped by Grimme's formula. Only one conformer counts, so entropies and free energies of floppy molecules are rough. All the methods share these terms, and the spin–orbit shift.", "charges_and_bond_orders": "Intrinsic charges and spin populations come from the DFT code's own form of intrinsic atomic orbitals, and bond orders are Wiberg–Mayer indices in similar orbitals.", "spin_orbit_coupling": "Only degenerate radicals' first-order lowering is counted, from their PBE0 orbitals, or for a free atom from the DFT code's built-in PBE atom."}, "check_against_measurements": "This reaction counts as unchecked, as the check had too few cases like it. On 30 measured exchange enthalpies (nearly all the mean, per ligand, of replacing all of a centre's halides, methyls or hydrides with HF or water), ωB97M-V is off by a mean of 5 kJ/mol (11%), and passes the marks that were set beforehand.", "check_of_the_search": "Of 139 random reactions that were searched again, with 2.5 times the effort and other random starts, 0 of 263 species and 2 of 32 saddles came out over 4 kJ/mol lower. The largest fall in a barrier was 41 kJ/mol (13%). The reaction enthalpies moved by a mean of 0.1 kJ/mol (0.04%). That leaves out 1 whose repeat hadn't ended.", "products_less_reactants": {"enthalpy_at_298_K_kJ_per_mol": {"ωB97M-V": 7.1, "PBE0-D3(BJ)": -1.4, "r²SCAN-D4": -5.2, "ωB97M(2)": 2.2}, "agreement": "The 4 values disagree on its sign. They span 12 kJ/mol, or 173% of ωB97M-V's.", "its_parts_kJ_per_mol": {"ωB97M-V electronic energy": 6.2, "spin–orbit shift": 0.0, "PBE0-D3(BJ) zero-point energy": 3.6, "heating to 298 K": -2.8}, "PBE0-D3(BJ)_entropy_at_298_K_J_per_mol_K": 93, "ωB97M-V_Gibbs_energy_at_1_bar_kJ_per_mol": {"298 K": -20, "500 K": -39, "700 K": -57}, "D3(BJ)_dispersion's_part_of_PBE0's_value_kJ_per_mol": 60.8}, "barrier": {"path": "One step, in the reactant's spin, in which one molecule of the co-reactant binds to the centre, and passes a hydrogen to the leaving ligand's donor atom. No other mechanism was searched, and one may be faster. Any complex of the two reactants isn't calculated here. Where a Lewis acid meets a base such as NH3 or H2O, the barrier from their complex can be higher by 100 kJ/mol or more.", "search": "It's the lowest found in 48 tries with the learned potential OrbMol-v2, refined in PBE0-D3(BJ). Only the potential's own saddle, which lies close by, was followed downhill to both sides.", "check_against_measurements": "This kind of step is unchecked, as the check had no such case. A check on 9 measured activation energies (of β-hydride elimination from alkyls of B, Al and Ga, and of the decay of SiH4, Si2H6 and GeH4) missed its marks, as only 5 gave a saddle in PBE0. With ωB97M-V added for such saddles, 9 of the same cases give one, and ωB97M-V is off by a mean of 10 kJ/mol (6.3%), and most on Si2H6, whose saddle lies under its products. Its changes between like molecules are 83% off, and too few are clear for a verdict.", "from_the_separate_reactants_to_the_saddle_without_tunnelling": {"enthalpy_at_298_K_kJ_per_mol": {"ωB97M-V": 28.0, "PBE0-D3(BJ)": 26.4, "r²SCAN-D4": 26.6, "ωB97M(2)": 31.4}, "agreement": "The 4 values agree on its sign. They span 5 kJ/mol, or 18% of ωB97M-V's.", "its_parts_kJ_per_mol": {"ωB97M-V electronic energy": 21.9, "spin–orbit shift": 0.0, "PBE0-D3(BJ) zero-point energy": 13.6, "heating to 298 K": -7.5}, "PBE0-D3(BJ)_entropy_at_298_K_J_per_mol_K": -163, "ωB97M-V_Gibbs_energy_at_1_bar_kJ_per_mol": {"298 K": 77, "500 K": 110, "700 K": 142}, "D3(BJ)_dispersion's_part_of_PBE0's_value_kJ_per_mol": -10.4}, "saddle_in_PBE0-D3(BJ)": {"imaginary_wavenumber_cm⁻¹": 131, "breaking": [{"bond": "O–H", "length_Å": 0.986, "order": 0.71}, {"bond": "Ga–N", "length_Å": 2.947, "order": 0.05}], "forming": [{"bond": "N–H", "length_Å": 1.756, "order": 0.14}, {"bond": "Ga–O", "length_Å": 2.652, "order": 0.12}], "moving_hydrogen's_intrinsic_charge_e": 0.36, "centre's_intrinsic_charge_e": 0.91, "atoms_Å": "Ga 0.000 0.000 0.000; C -4.631 -1.802 1.250; C -4.304 -0.478 0.566; C -4.784 -0.524 -0.878; N -2.877 -0.216 0.603; C -2.275 0.149 1.689; C -3.030 0.478 2.956; N -0.921 0.268 1.697; C -0.236 0.523 2.968; C 0.162 1.983 3.145; C 0.975 -0.370 3.194; H -4.089 -2.611 0.756; H -4.340 -1.798 2.301; H -5.700 -2.019 1.193; H -4.870 0.321 1.067; H -5.858 -0.716 -0.912; H -4.590 0.416 -1.393; H -4.274 -1.319 -1.425; H -2.926 -0.318 3.696; H -4.089 0.598 2.752; H -2.663 1.399 3.407; H -0.931 0.278 3.772; H -0.701 2.648 3.096; H 0.651 2.130 4.110; H 0.860 2.286 2.364; H 1.355 -0.205 4.204; H 0.720 -1.423 3.092; H 1.774 -0.135 2.493; C 2.801 2.131 -1.163; C 3.162 1.057 -0.150; C 3.675 1.687 1.140; N 2.036 0.182 0.089; C 2.153 -1.135 0.192; C 3.463 -1.847 0.249; N 0.977 -1.723 0.232; C 0.737 -3.124 0.506; C 0.768 -3.961 -0.765; C -0.588 -3.306 1.229; H 1.973 2.740 -0.797; H 2.495 1.681 -2.107; H 3.654 2.786 -1.345; H 3.981 0.469 -0.582; H 2.907 2.322 1.586; H 4.556 2.304 0.948; H 3.944 0.926 1.874; H 3.926 -1.833 -0.740; H 4.145 -1.355 0.943; H 3.340 -2.885 0.547; H 1.529 -3.485 1.176; H -0.006 -3.610 -1.448; H 0.582 -5.013 -0.535; H 1.736 -3.890 -1.264; H -1.406 -2.985 0.587; H -0.730 -4.358 1.483; H -0.625 -2.723 2.150; C -0.962 3.207 0.171; C -1.194 2.590 -1.193; C -2.686 2.501 -1.479; N -0.517 1.305 -1.342; C -0.074 0.924 -2.563; C -0.149 1.892 -3.713; N 0.407 -0.273 -2.645; C 1.065 -0.801 -3.814; C 2.388 -1.429 -3.394; C 0.174 -1.826 -4.503; H 0.103 3.294 0.393; H -1.397 4.208 0.203; H -1.424 2.608 0.951; H -0.750 3.280 -1.916; H -3.141 3.495 -1.477; H -2.882 2.036 -2.447; H -3.165 1.891 -0.714; H -1.150 2.312 -3.806; H 0.543 2.724 -3.564; H 0.098 1.406 -4.653; H 1.304 -0.015 -4.542; H 3.032 -0.685 -2.921; H 2.206 -2.229 -2.676; H 2.914 -1.846 -4.256; H -0.086 -2.627 -3.808; H -0.756 -1.366 -4.843; H 0.677 -2.268 -5.367; O -1.611 -1.664 -1.291; H -2.157 -1.022 -0.781; H -1.080 -1.199 -1.959"}}, "rates": {"method": "Transition-state theory for this one path, with no tunnelling or recrossing, for a free precursor molecule in 100 Pa of the co-reactant. It's capped where the step or its reverse would outrun the collisions of hard spheres 5 Å across. Where the two bind by over about 90 kJ/mol, most of the precursor can be held as their complex, and reacts more slowly than this. It's the forward rate alone, in the high-pressure limit, so a small molecule at a reactor's pressure can be far slower, and a surface far faster. The rates aren't checked against measurements, and an error of 10 kJ/mol changes one 8-fold at 300 °C. The methods share their entropies, whose error can be tenfold too, and isn't in the spread.", "200 °C": {"log10_of_the_rate_per_s": {"ωB97M-V": -1.6, "PBE0-D3(BJ)": -1.4, "r²SCAN-D4": -1.4, "ωB97M(2)": -2.0}, "spread_across_methods_in_powers_of_ten": 0.6, "in_ωB97M-V": {"set_by": "the saddle", "ΔH_kJ_per_mol": 27, "log10_of_the_prefactor_of_exp(−ΔH/RT)_per_s": 1.4}}, "300 °C": {"log10_of_the_rate_per_s": {"ωB97M-V": -1.0, "PBE0-D3(BJ)": -0.8, "r²SCAN-D4": -0.9, "ωB97M(2)": -1.3}, "spread_across_methods_in_powers_of_ten": 0.5, "in_ωB97M-V": {"set_by": "the saddle", "ΔH_kJ_per_mol": 27, "log10_of_the_prefactor_of_exp(−ΔH/RT)_per_s": 1.5}}, "400 °C": {"log10_of_the_rate_per_s": {"ωB97M-V": -0.5, "PBE0-D3(BJ)": -0.4, "r²SCAN-D4": -0.4, "ωB97M(2)": -0.8}, "spread_across_methods_in_powers_of_ten": 0.4, "in_ωB97M-V": {"set_by": "the saddle", "ΔH_kJ_per_mol": 27, "log10_of_the_prefactor_of_exp(−ΔH/RT)_per_s": 1.6}}}, "species": [{"species": "Ga(iPr-amd)3", "name": "tris(N,N'-diisopropylacetamidinato)gallium", "formula": "C24H51GaN6", "spin": "singlet", "starts_relaxed": {"by the learned potential": 60, "by DFT, until clearly higher": 2}, "in_PBE0-D3(BJ)": {"bonds_to_the_centre": [{"ligand": "iPr-amd", "count": 2, "binds": "by 2 of its 2 possible donor atoms", "distances_Å": {"Ga–N": [2.058, 2.103]}, "sum_of_those_bonds'_orders": 0.92, "ligand's_intrinsic_charge_e": -0.28}, {"ligand": "iPr-amd", "count": 1, "binds": "by 2 of its 2 possible donor atoms", "distances_Å": {"Ga–N": [2.081, 2.102]}, "sum_of_those_bonds'_orders": 0.92, "ligand's_intrinsic_charge_e": -0.28}], "angles_degrees": {"N–Ga–N": [63, 64, 94, 98, 99, 100, 107, 108, 155, 161]}, "centre's_charge_e": {"intrinsic": 0.86, "Bader": 1.84}, "dipole_moment_D": 0.15, "highest_filled_level_eV": -5.29, "orbital_gap_eV": 5.05, "zero_point_energy_kJ_per_mol": 1931.1, "entropy_at_298_K_J_per_mol_K": 953, "strongest_harmonic_infrared_bands_[cm⁻¹,km/mol]": [[1464, 185], [1591, 509], [1608, 1042], [3055, 207], [3130, 332]], "atoms_Å": "Ga 0.000 0.000 0.000; C -3.601 -2.452 0.187; C -3.225 -1.003 -0.106; C -3.197 -0.754 -1.602; N -1.950 -0.635 0.467; C -1.808 -0.224 1.715; C -2.878 -0.301 2.760; N -0.613 0.281 1.944; C -0.123 0.680 3.240; C 0.343 2.128 3.202; C 1.000 -0.236 3.711; H -2.873 -3.132 -0.257; H -3.627 -2.650 1.260; H -4.585 -2.688 -0.227; H -4.015 -0.362 0.312; H -4.160 -1.001 -2.053; H -2.965 0.289 -1.816; H -2.427 -1.366 -2.072; H -2.611 -1.045 3.513; H -3.838 -0.581 2.335; H -2.990 0.657 3.268; H -0.934 0.611 3.975; H -0.488 2.804 2.998; H 0.798 2.421 4.151; H 1.083 2.256 2.411; H 1.387 0.090 4.679; H 0.645 -1.262 3.809; H 1.816 -0.224 2.987; C 2.829 2.262 -0.593; C 3.238 0.998 0.141; C 3.895 1.344 1.473; N 2.086 0.137 0.298; C 2.177 -1.178 0.389; C 3.459 -1.930 0.573; N 1.005 -1.771 0.282; C 0.776 -3.181 0.484; C 0.110 -3.787 -0.744; C -0.063 -3.430 1.731; H 2.072 2.802 -0.023; H 2.400 2.021 -1.566; H 3.688 2.918 -0.739; H 3.992 0.495 -0.482; H 3.201 1.897 2.108; H 4.783 1.962 1.319; H 4.196 0.446 2.016; H 3.498 -2.365 1.574; H 3.532 -2.748 -0.144; H 4.326 -1.286 0.452; H 1.737 -3.690 0.626; H -0.810 -3.247 -0.969; H -0.137 -4.838 -0.579; H 0.761 -3.721 -1.616; H -1.017 -2.908 1.646; H -0.258 -4.497 1.860; H 0.449 -3.063 2.620; C -0.412 4.151 -0.081; C -1.346 3.043 -0.552; C -2.452 2.798 0.464; N -0.628 1.823 -0.839; C -0.327 1.411 -2.055; C -0.458 2.240 -3.296; N 0.139 0.176 -2.069; C 0.703 -0.435 -3.252; C 2.060 -1.058 -2.956; C -0.244 -1.464 -3.857; H 0.345 4.369 -0.837; H -0.968 5.069 0.124; H 0.100 3.851 0.834; H -1.840 3.397 -1.465; H -3.007 3.720 0.650; H -3.148 2.040 0.103; H -2.032 2.449 1.406; H -1.005 1.698 -4.069; H -0.961 3.184 -3.109; H 0.534 2.465 -3.693; H 0.869 0.339 -4.011; H 2.754 -0.312 -2.566; H 1.959 -1.846 -2.211; H 2.487 -1.490 -3.864; H -0.444 -2.262 -3.141; H -1.197 -1.006 -4.127; H 0.189 -1.911 -4.755"}}, {"species": "H2O", "name": "water", "formula": "H2O", "smiles": "O", "spin": "singlet"}, {"species": "Ga(OH)(iPr-amd)2", "name": "bis(N,N'-diisopropylacetamidinato)(hydroxo)gallium", "formula": "C16H35GaN4O", "spin": "singlet", "starts_relaxed": {"by the learned potential": 52, "by DFT, until clearly higher": 2}, "in_PBE0-D3(BJ)": {"bonds_to_the_centre": [{"ligand": "OH", "count": 1, "distances_Å": {"Ga–O": 1.813}, "bond_order": 0.77, "relaxed_force_constant_N_per_m": 308, "ligand's_intrinsic_charge_e": -0.48}, {"ligand": "iPr-amd", "count": 1, "binds": "by 2 of its 2 possible donor atoms", "distances_Å": {"Ga–N": [1.969, 2.174]}, "sum_of_those_bonds'_orders": 0.94, "ligand's_intrinsic_charge_e": -0.27}, {"ligand": "iPr-amd", "count": 1, "binds": "by 2 of its 2 possible donor atoms", "distances_Å": {"Ga–N": [1.988, 2.072]}, "sum_of_those_bonds'_orders": 0.98, "ligand's_intrinsic_charge_e": -0.24}], "angles_degrees": {"N–Ga–N": [64, 65, 105, 108, 114, 165], "N–Ga–O": [97, 99, 123, 124]}, "centre's_charge_e": {"intrinsic": 0.99, "Bader": 1.84}, "dipole_moment_D": 3.43, "highest_filled_level_eV": -5.76, "orbital_gap_eV": 5.45, "zero_point_energy_kJ_per_mol": 1322.1, "entropy_at_298_K_J_per_mol_K": 768, "strongest_harmonic_infrared_bands_[cm⁻¹,km/mol]": [[1465, 132], [1559, 240], [1590, 204], [1608, 802], [3130, 286]], "atoms_Å": "Ga 0.000 0.000 0.000; O 0.204 0.567 1.710; H -0.188 -0.057 2.320; C -3.291 -2.926 0.126; C -2.181 -2.490 1.076; C -2.722 -1.555 2.146; N -1.093 -1.840 0.383; C -0.113 -2.482 -0.208; C -0.019 -3.967 -0.363; N 0.819 -1.657 -0.678; C 1.977 -2.068 -1.437; C 2.137 -1.182 -2.663; C 3.229 -2.058 -0.570; H -2.909 -3.599 -0.644; H -4.085 -3.445 0.668; H -3.729 -2.062 -0.375; H -1.811 -3.388 1.591; H -3.040 -0.609 1.704; H -3.577 -2.002 2.655; H -1.960 -1.335 2.895; H 0.974 -4.324 -0.090; H -0.194 -4.243 -1.405; H -0.757 -4.479 0.250; H 1.820 -3.094 -1.791; H 2.241 -0.138 -2.364; H 3.018 -1.472 -3.240; H 1.260 -1.259 -3.308; H 3.117 -2.733 0.281; H 3.409 -1.057 -0.177; H 4.107 -2.367 -1.142; C 3.212 1.861 -0.086; C 1.974 2.582 -0.587; C 1.471 3.576 0.454; N 0.953 1.607 -0.896; C -0.130 1.856 -1.600; C -0.289 2.986 -2.564; N -1.084 0.964 -1.360; C -2.281 0.794 -2.146; C -2.239 -0.530 -2.899; C -3.508 0.894 -1.253; H 2.963 1.279 0.804; H 3.994 2.574 0.177; H 3.606 1.185 -0.846; H 2.252 3.132 -1.497; H 2.251 4.294 0.721; H 0.609 4.133 0.079; H 1.160 3.035 1.349; H -1.188 3.562 -2.338; H 0.569 3.652 -2.538; H -0.392 2.599 -3.580; H -2.339 1.601 -2.885; H -1.384 -0.560 -3.576; H -3.150 -0.681 -3.483; H -2.139 -1.355 -2.191; H -3.463 0.134 -0.472; H -4.426 0.746 -1.824; H -3.552 1.869 -0.766"}}, {"species": "HiPr-amd", "name": "N,N'-diisopropylacetamidine", "formula": "C8H18N2", "smiles": "CC(=NC(C)C)NC(C)C", "spin": "singlet"}], "run_times": ["search over shapes, conformers and spins, with the learned potential OrbMol-v2, 4 runs (3 to 82 atoms): 13 to 3,113 s each on 4 vCPUs (AMD EPYC).", "PBE0-D3(BJ) relaxations and vibrations, in the DFT code (82 atoms): 110 s on one H200.", "single points in four functionals, with PBE0's charges and bond orders, in the DFT code, 2 runs (82 to 85 atoms): 78 to 80 s each on one H200.", "PBE0-D3(BJ) relaxations and vibrations, in the DFT code (3 atoms): 7 s on 4 vCPUs (AMD EPYC).", "single points in four functionals, with PBE0's charges and bond orders, in the DFT code (3 atoms): 13 s on 4 vCPUs (AMD EPYC).", "PBE0-D3(BJ) relaxations and vibrations, in the DFT code (57 atoms): 1,169 s on 32 vCPUs (AMD EPYC).", "single points in four functionals, with PBE0's charges and bond orders, in the DFT code (57 atoms): 407 s on 32 vCPUs (AMD EPYC).", "PBE0-D3(BJ) relaxations and vibrations, in the DFT code (28 atoms): 95 s on 16 vCPUs (AMD EPYC).", "single points in four functionals, with PBE0's charges and bond orders, in the DFT code (28 atoms): 60 s on 16 vCPUs (AMD EPYC).", "search for the saddle point, with the learned potential OrbMol-v2 (85 atoms): 11,023 s on 4 vCPUs (AMD EPYC).", "PBE0-D3(BJ) saddle search and vibrations, in the DFT code (85 atoms): 101 s on one H200."]}